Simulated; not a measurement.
{"formula": "TbScO3", "space_group": "Pnma", "property": "an insulator's quasiparticle gap, as photoemission measures it", "method": {"name": "G₀W₀, starting from the crystal as relaxed in r²SCAN", "program": "dft", "settings": {"start": "HSE06"}, "as_run": ["G₀W₀ from HSE06, by the DFT code, on the structure that r²SCAN relaxed in the DFT code, with the screening's full dependence on frequency and without spin–orbit coupling or phonons."], "by_quantity": ["band gap, least direct gap: G₀W₀ from HSE06"], "in_general": "One step of many-body perturbation theory corrects a starting functional's band edges for screened exchange and correlation. Excitons, phonons and spin–orbit coupling, which usually lower absorption edges, are left out. Started from r²SCAN it averaged 0.1 eV above 24 simple solids' measured gaps, and started from HSE06 0.3, scattering by 0.2. From r²SCAN, shallow filled d levels left gaps too narrow, by 1.4 eV in CuCl and 0.5 in ZnO, probably partly because our basis is incomplete. The DFT code calculates the quasiparticle levels. Our own scripts extrapolate them in plane waves and k-points, interpolate the corrections onto the crystal's denser bands, and for heavy atoms may estimate spin–orbit coupling from its effect in r²SCAN.", "caveats": ["Our PAW files hold the 4f electrons of Tb in the core, as those of a trivalent ion, so its 4f moments and levels are left out unless a method treats that shell by name."]}, "notes": ["G₀W₀ from HSE06, by the DFT code, on the structure that r²SCAN relaxed in the DFT code, with the screening's full dependence on frequency and without spin–orbit coupling or phonons.", "The 4f electrons of Tb are held in the core, so this is the gap between the other bands, and any 4f level inside it is missed. There is no harder PAW file with that core, so every run has the usual one for Tb."], "values": {"band_gap_by_G₀W₀_from_HSE06_in_eV": 7.61, "least_direct_gap_by_G₀W₀_from_HSE06_in_eV": 7.64, "excess_of_the_least_direct_gap_over_the_band_gap_by_G₀W₀_from_HSE06_in_eV": 0.03}, "structure": {"cell": {"a": 5.726, "b": 7.915, "c": 5.434}, "sites": [["Tb", "4c", 0.063, 0.25, 0.4802], ["Sc", "4a", 0, 0, 0], ["O", "4c", 0.4464, 0.25, 0.627], ["O", "8d", 0.1945, 0.5664, 0.6919]], "relaxed_in": "r²SCAN", "starting_structure": "a measured one from the Crystallography Open Database"}, "notes_on_the_results": {"notes": ["Band gap by G₀W₀: 7.61 eV, indirect, from Γ to the zone-boundary point k = (0.5, 0, 0.5). The least direct gap is 7.64 eV, at Γ. Other k-points, in another valley or along a flat band, lie so near an edge in energy that whether the gap is direct is too close to tell. Taken at face value, the conduction band is about as high at a point near k = (0, 0, 0.17) as at the zone-boundary point k = (0.5, 0, 0.5). In r²SCAN the conduction-band bottom is at Γ, where G₀W₀'s band is too near its own bottom to tell which is lower. Here k is in the reciprocal axes of the conventional cell.", "In HSE06, G₀W₀'s two edge states lie 6.43 eV apart. That is 0.09 eV more than HSE06's gap, so they aren't both HSE06's own band edges. With bare exact exchange in place of HSE06's exchange and correlation they would lie 16.2 eV apart, so screening takes back 8.6 eV. The quasiparticles' weights Z are 0.80 at the top and 0.83 at the bottom.", "Convergence: 32 k-points, with the screening and the empty bands cut off at 100 eV, give an unconverged 7.33 eV. Extrapolating the mesh, from 16 and 32 points, changes that by 0.00 eV. Extrapolating the basis, by runs with harder PAW files and cutoffs of up to 260 eV on a coarser mesh, from r²SCAN, and by a remainder that is fitted to higher cutoffs in small cells, changes it by +0.28 eV. The numerical error is about ±0.07 eV, mostly from the basis."], "on_the_method": {"caveats": ["The numerical error is about ±0.07 eV, mostly from the basis."], "uncertainty_of_the_calculation": {"band gap": "0.07 eV"}}}, "run_times": {"this_calculation": ["G₀W₀@HSE06 quasiparticle energies with their ground state, 2 runs (20 atoms, 639 bands, 100 eV screening cutoff): 1.8 min (16 k-points) and 5.6 min (32 k-points) on 16 vCPUs (Intel Xeon).", "G₀W₀@r²SCAN quasiparticle energies with their ground state, 3 runs (20 atoms, 2 k-points): from 10 s (639 bands, 100 eV screening cutoff) to 31 s (1,265 bands, 165 eV screening cutoff) on 4 vCPUs (AMD EPYC), summing to 58 s.", "G₀W₀@r²SCAN quasiparticle energies with their ground state (20 atoms, 2 k-points, 2,424 bands, 260 eV screening cutoff): 29 s on 16 vCPUs (AMD EPYC).", "r²SCAN single point with band energies (20 atoms, 36 k-points, bands at 6 k-points): 8 s on 4 vCPUs (AMD EPYC).", "Together these used 2.2 vCPU-hours."]}}